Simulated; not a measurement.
{"subject": "Diffusion of Cl along the coincidence interface of Ru(0001) with O-terminated α-quartz SiO2(0001)", "series": ["Solutes and the host's own atoms diffusing along the coincidence interface of Ru(0001) with O-terminated α-quartz SiO2(0001), in which the moving element changes", "Diffusion of Cl along interfaces of Ru (hcp), in which the liner or cap changes"], "method": "Plane-wave PAW r²SCAN, at a cutoff of 540 eV, with no spin–orbit coupling, zero-point energy, tunnelling or entropy. The periodic cell has 159 sites and one defect, 9.8 Å from its images. Its size is fixed, as are the atoms at its second interface, 14.3 Å away through the Ru and 11.1 Å on the other side. The perfect crystal's cell has 96 sites, and meshes that are about as dense. A learned potential proposed the defect's forms and the hops between them, some of several atoms at once, from 4.5 Å into the Ru, where heights are negative, to 1.0 Å beyond the interface. The guest wasn't tried on the sites of the SiO2 or inside that, where it may lie lower. An optimiser of ours then relaxed on r²SCAN's forces the forms that might be lowest, and the forms and saddles of the lowest routes, aiming at 0.03 eV/Å, on 6 k-points and with a Gaussian smearing of 0.25 eV. Those runs had no spin. It passed by those of the host's hops that the potential, corrected by the case's DFT results, put about 0.3 eV or more under their route's top. For some lesser hop it found only a path that stays under the route's top, and no saddle. Hops in which atoms pass from site to site in a ring round the cell were left out. Each relaxed hop was traced from end to end, in steps that move no atom by more than about 1 Å, so a short one may have no points but its ends and its top. No frequencies were calculated. Each energy is a single point on 31 k-points, with a search for lower electronic states, extrapolated from a smearing of 0.15 eV. There the program solves a few k-points and interpolates to the rest, and the search's trials take a coarser mesh. The other methods are such single points on r²SCAN's deciding structures, on 31 k-points, scaled to their own volume of Ru: PBEsol (510 eV, lengths × 0.9954) and RPBE (510 eV, lengths × 1.0116). Lengths, charges and moments are r²SCAN's. A route is a chain of hops that carries Cl on without end, at least partly along the named direction, and its migration barrier is its highest point over that defect's lowest form. A guest and its vacancy or extra atom travel together, within about half the cell's width, so routes on which they part are left out. Each activation energy counts from the lowest state in its own cell, so where the interface binds the mover it can have a higher one than the crystal and still carry more. An activation energy adds the cost of forming that defect from the lowest state of Cl in the same cell, with the host's atoms taken from or given to the perfect crystal.", "known_errors": "In random cases without a gap, a second search, twice as hard and on another potential, changed the easiest direction's value by 0.03 eV on average (2% of the mean value), and by over 0.1 eV in 4 of 32, and the other direction's by 0.02 eV on average (1% of the mean value), and by over 0.1 eV in 3 of 32. In tests, mostly of metals' grain boundaries, a new search in a cell of about twice the area changed the easiest direction's value by 0.15 eV on average (8% of the mean value), and by over 0.1 eV in 7 of 12, and the other direction's by 0.13 eV on average (6% of the mean value), and by over 0.1 eV in 3 of 11. One ordered boundary or interface at 0 K isn't a real one, which is more disordered and has many routes.", "lab_check": "This sort missed its lab check, of activation energies along wires' interfaces. Differences between liners or caps were off by 0.39 eV, or 128% of their measured size. Real liners and caps are often amorphous, and ours are crystals.", "clean_interface": {"method": "r²SCAN", "surface_cells_of_wire_and_partner": [13, 4], "angle_between_their_shortest_lattice_vectors_deg": 13.9, "wire_strain_percent": 0, "partner_principal_strains_percent": [-0.9, -0.9], "wire_thickness_A": 14.3, "partner_thickness_A": 11.2, "wire_atoms_in_a_full_layer": 13, "wire_atoms_added_at_the_interface": 0, "wires_outer_layers": [{"atoms": 13, "spacing_from_the_partners_first_layer_A": 1.63}], "pairs_across_the_interface": {"Ru-O": {"shortest_A": 1.97, "within_2.54_A": {"pairs_per_nm2": 19.4, "mean_A": 2.16}}, "Ru-Si": {"shortest_A": 2.73, "within_3.08_A": {"pairs_per_nm2": 4.9, "mean_A": 2.97}}}, "work_of_parting_one_layer_within_the_wire_J_m2": 5.56, "found_by": "learned potentials' searches over translations and the number of the wire's atoms, with the lowest forms relaxed in r²SCAN. The orientation and termination were chosen, and the interface was kept sharp."}, "doubts": ["Some of these results are doubtful; see the notes after them."], "in_the_perfect_crystal": [{"defect": "Cl on a site", "searched": {"PET-MAD": {"starts": 5, "forms": 1}, "r²SCAN": {"forms": 1}}, "forms": [{"form": "A", "Cl": {"neighbours_A": {"Ru": [2.31, 2.31, 2.31]}, "next_atom_beyond_those_A": 2.82, "Voronoi_volume_A3": 14.2, "from_the_nearest_Ru_site_A": 0.53, "Bader_charge_e": -0.48}, "over_the_lowest_form_eV": {"r²SCAN": 0.0}}], "lowest_form_over_the_lowest_state_of_Cl_here_eV": {"r²SCAN": 0.0, "PBEsol": 0.0, "RPBE": 0.0}}, {"defect": "Cl in place of Ru, with one Ru vacancy", "searched": {"PET-MAD": {"starts": 40, "forms": 15, "paths": 61}, "r²SCAN": {"forms": 2, "paths": 2, "further_tops_looked_at": 4}}, "forms": [{"form": "A", "Cl": {"neighbours_A": {"Ru": [2.37, 2.37, 2.37, 2.37]}, "next_atom_beyond_those_A": 3.05, "Voronoi_volume_A3": 17.1, "from_the_nearest_Ru_site_A": 1.31, "Bader_charge_e": -0.52}, "emptiest_Ru_site_before_it_was_emptied": {"neighbours_A": {"Ru": [2.64, 2.64, 2.64, 2.64, 2.64, 2.64, 2.7, 2.7, 2.7, 2.7, 2.7, 2.7]}, "next_atom_beyond_those_A": 3.78, "Voronoi_volume_A3": 13.5}, "nearest_atom_to_that_site_now_A": 1.33, "Cl_to_that_A": 1.33, "over_the_lowest_form_eV": {"r²SCAN": 0.0}}, {"form": "B", "Cl": {"neighbours_A": {"Ru": [2.34, 2.34, 2.34, 2.51, 2.96, 2.96, 2.96, 2.97]}, "next_atom_beyond_those_A": 3.54, "Voronoi_volume_A3": 16.9, "from_the_nearest_Ru_site_A": 1.35, "Bader_charge_e": -0.53}, "emptiest_Ru_site_before_it_was_emptied": {"neighbours_A": {"Ru": [2.64, 2.64, 2.64, 2.64, 2.64, 2.64, 2.7, 2.7, 2.7, 2.7, 2.7, 2.7]}, "next_atom_beyond_those_A": 3.78, "Voronoi_volume_A3": 13.5}, "nearest_atom_to_that_site_now_A": 1.35, "Cl_to_that_A": 1.35, "over_the_lowest_form_eV": {"r²SCAN": 0.09}}], "lowest_form_over_the_lowest_state_of_Cl_here_eV": {"r²SCAN": 1.2, "PBEsol": 1.57, "RPBE": 1.21}, "main_hops": [{"hop": 1, "between_forms": ["B", "B"], "atoms_that_move_A": [["Ru", 2.81], ["Cl", 1.24]], "Cl_at_the_top": {"neighbours_A": {"Ru": [2.3, 2.39, 2.39, 2.4, 2.4, 2.79, 2.81, 2.9, 2.9, 2.9, 2.9]}, "next_atom_beyond_those_A": 3.6, "Voronoi_volume_A3": 12.8, "Bader_charge_e": -0.57}, "top_over_its_two_ends_eV": {"r²SCAN": [2.84, 2.84]}, "top_over_the_lowest_form_eV": {"r²SCAN": 2.93}}, {"hop": 2, "between_forms": ["A", "B"], "atoms_that_move_A": [["Ru", 2.73], ["Cl", 1.34]], "Cl_at_the_top": {"neighbours_A": {"Ru": [2.33, 2.4, 2.42, 2.44, 2.46]}, "next_atom_beyond_those_A": 2.76, "Voronoi_volume_A3": 13.5, "Bader_charge_e": -0.55}, "top_over_its_two_ends_eV": {"r²SCAN": [2.97, 2.88]}, "top_over_the_lowest_form_eV": {"r²SCAN": 2.97}}], "lowest_route_in_any_direction": {"hops_in_a_repeat": 3, "repeat_A": 2.7, "highest_hop": 2, "migration_barrier_eV": {"r²SCAN": 2.97, "PBEsol": 2.86, "RPBE": 2.73}}}, {"defect": "Cl as an interstitial, or on a site beside an interstitial Ru atom", "searched": {"PET-MAD": {"starts": 57, "forms": 6, "paths": 45}, "r²SCAN": {"forms": 2, "paths": 1}}, "forms": [{"form": "A", "Cl": {"neighbours_A": {"Ru": [2.11, 2.11, 2.11, 2.18, 2.18, 2.18]}, "next_atom_beyond_those_A": 3.3, "Voronoi_volume_A3": 9.9, "from_the_nearest_Ru_site_A": 1.81, "Bader_charge_e": -0.65}, "over_the_lowest_form_eV": {"r²SCAN": 0.0}}, {"form": "B", "Cl": {"neighbours_A": {"Ru": [2.04, 2.06, 2.06, 2.06]}, "next_atom_beyond_those_A": 2.77, "Voronoi_volume_A3": 11.5, "from_the_nearest_Ru_site_A": 1.51, "Bader_charge_e": -0.51}, "over_the_lowest_form_eV": {"r²SCAN": 0.1}}], "lowest_form_over_the_lowest_state_of_Cl_here_eV": {"r²SCAN": 3.12, "PBEsol": 3.12, "RPBE": 3.0}, "main_hops": [{"hop": 1, "between_forms": ["A", "B"], "atoms_that_move_A": [["Cl", 1.67]], "Cl_at_the_top": {"neighbours_A": {"Ru": [2.03, 2.03, 2.03]}, "next_atom_beyond_those_A": 2.45, "Voronoi_volume_A3": 10.7, "Bader_charge_e": -0.61}, "top_over_its_two_ends_eV": {"r²SCAN": [0.89, 0.79]}, "top_over_the_lowest_form_eV": {"r²SCAN": 0.89}}], "lowest_route_in_any_direction": {"hops_in_a_repeat": 2, "repeat_A": 2.7, "highest_hop": 1, "migration_barrier_eV": {"r²SCAN": 0.89, "PBEsol": 0.96, "RPBE": 0.82}}}], "at_the_interface": [{"defect": "Cl on a site", "searched": {"PET-MAD": {"starts": 42, "forms": 25}, "r²SCAN": {"forms": 5}}, "forms": [{"form": "A", "Cl": {"height_A": 0.22, "neighbours_A": {"Ru": [2.33, 2.39]}, "next_atom_beyond_those_A": 2.72, "Voronoi_volume_A3": 18.1, "from_the_nearest_Ru_site_A": 1.37, "Bader_charge_e": -0.43}, "host_atoms_well_off_their_sites": 1, "over_the_lowest_form_eV": {"r²SCAN": 0.0}}, {"form": "B", "Cl": {"height_A": -0.14, "neighbours_A": {"Ru": [2.39, 2.44]}, "next_atom_beyond_those_A": 2.78, "Voronoi_volume_A3": 16.9, "from_the_nearest_Ru_site_A": 0.98, "Bader_charge_e": -0.47}, "over_the_lowest_form_eV": {"r²SCAN": 0.01}}]}, {"defect": "Cl in place of Ru, with one Ru vacancy", "searched": {"PET-MAD": {"starts": 292, "forms": 281, "paths": 402}, "r²SCAN": {"forms": 62, "paths": 27, "further_tops_looked_at": 29}}, "forms": [{"form": "A", "Cl": {"height_A": -0.5, "neighbours_A": {"Ru": [2.35, 2.39]}, "next_atom_beyond_those_A": 2.68, "Voronoi_volume_A3": 18.2, "from_the_nearest_Ru_site_A": 1.1, "Bader_charge_e": -0.47}, "emptiest_Ru_site_before_it_was_emptied": {"height_A": -0.76, "neighbours_A": {"O": [2.07, 2.13]}, "next_atom_beyond_those_A": 2.55, "Voronoi_volume_A3": 12.5}, "nearest_atom_to_that_site_now_A": 1.8, "Cl_to_that_A": 1.81, "host_atoms_well_off_their_sites": 1, "over_the_lowest_form_eV": {"r²SCAN": 0.0}}, {"form": "B", "Cl": {"height_A": -0.48, "neighbours_A": {"Ru": [2.33, 2.42]}, "next_atom_beyond_those_A": 2.69, "Voronoi_volume_A3": 19.5, "from_the_nearest_Ru_site_A": 1.28, "Bader_charge_e": -0.45}, "emptiest_Ru_site_before_it_was_emptied": {"height_A": -0.65, "neighbours_A": {"O": [2.22, 2.22]}, "next_atom_beyond_those_A": 2.55, "Voronoi_volume_A3": 13.4}, "nearest_atom_to_that_site_now_A": 1.6, "Cl_to_that_A": 1.6, "over_the_lowest_form_eV": {"r²SCAN": 0.58}}, {"form": "C", "Cl": {"height_A": -0.51, "neighbours_A": {"Ru": [2.34, 2.39, 2.54], "O": [2.76, 2.95]}, "next_atom_beyond_those_A": 2.98, "Voronoi_volume_A3": 17.8, "from_the_nearest_Ru_site_A": 1.16, "Bader_charge_e": -0.44}, "emptiest_Ru_site_before_it_was_emptied": {"height_A": -0.89, "neighbours_A": {"O": [2.02]}, "next_atom_beyond_those_A": 2.53, "Voronoi_volume_A3": 12.7}, "nearest_atom_to_that_site_now_A": 1.67, "Cl_to_that_A": 1.67, "over_the_lowest_form_eV": {"r²SCAN": 1.0}}, {"form": "D", "Cl": {"height_A": -0.51, "neighbours_A": {"Ru": [2.38, 2.4, 2.59]}, "next_atom_beyond_those_A": 2.87, "Voronoi_volume_A3": 20.5, "from_the_nearest_Ru_site_A": 1.42, "Bader_charge_e": -0.47}, "emptiest_Ru_site_before_it_was_emptied": {"height_A": -0.81, "neighbours_A": {"O": [2.13]}, "next_atom_beyond_those_A": 2.56, "Voronoi_volume_A3": 13.9}, "nearest_atom_to_that_site_now_A": 1.46, "Cl_to_that_A": 1.46, "host_atoms_well_off_their_sites": 1, "over_the_lowest_form_eV": {"r²SCAN": 1.55}}, {"form": "E", "Cl": {"height_A": 0.12, "neighbours_A": {"Ru": [2.31, 2.31]}, "next_atom_beyond_those_A": 2.66, "Voronoi_volume_A3": 16.5, "from_the_nearest_Ru_site_A": 1.37, "Bader_charge_e": -0.42}, "emptiest_Ru_site_before_it_was_emptied": {"height_A": -0.85, "neighbours_A": {"O": [2.11], "Ru": [2.52, 2.57, 2.57, 2.58, 2.63, 2.71, 2.73, 2.74, 2.81]}, "next_atom_beyond_those_A": 3.1, "Voronoi_volume_A3": 14.0}, "nearest_atom_to_that_site_now_A": 2.06, "Cl_to_that_A": 3.66, "over_the_lowest_form_eV": {"r²SCAN": 1.81}}], "lowest_form_over_the_lowest_state_of_Cl_here_eV": {"r²SCAN": 0.0, "RPBE": 0.0}, "main_hops": [{"hop": 1, "between_forms": ["D", "E"], "atoms_that_move_A": [["Ru", 2.56], ["Cl", 1.56], ["O", 1.18], ["O", 0.94]], "Cl_at_the_top": {"height_A": 0.16, "neighbours_A": {"Ru": [2.32, 2.45, 2.52], "O": [2.77, 2.92, 2.93, 2.96], "Si": [2.9]}, "next_atom_beyond_those_A": 3.05, "Voronoi_volume_A3": 16.7, "Bader_charge_e": -0.45, "moment_muB": 0.01}, "top_over_its_two_ends_eV": {"r²SCAN": [1.37, 1.11]}, "top_over_the_lowest_form_eV": {"r²SCAN": 2.92}}, {"hop": 2, "between_forms": ["C", "B"], "atoms_that_move_A": [["Ru", 3.07], ["Cl", 0.96]], "Cl_at_the_top": {"height_A": -0.08, "neighbours_A": {"Ru": [2.37, 2.43, 2.84], "O": [2.67, 2.72]}, "next_atom_beyond_those_A": 3.04, "Voronoi_volume_A3": 18.0, "Bader_charge_e": -0.46, "moment_muB": 0.01}, "top": "A saddle that converged only to 0.22 eV/Å.", "top_over_its_two_ends_eV": {"r²SCAN": [2.05, 2.47]}, "top_over_the_lowest_form_eV": {"r²SCAN": 3.05}}], "lowest_route_along_[2-1-10]": {"hops_in_a_repeat": 15, "repeat_A": {"[2-1-10]": 2.7, "[01-10]": 9.37}, "highest_hop": 2, "migration_barrier_eV": {"r²SCAN": 3.05, "PBEsol": 3.17, "RPBE": 2.92}}, "lowest_route_along_[01-10]": {"hops_in_a_repeat": 15, "repeat_A": {"[2-1-10]": 2.7, "[01-10]": 9.37}, "highest_hop": 2, "migration_barrier_eV": {"r²SCAN": 3.05, "PBEsol": 3.17, "RPBE": 2.92}}}, {"defect": "Cl as an interstitial, or on a site beside an interstitial Ru atom", "searched": {"PET-MAD": {"starts": 315, "forms": 120, "paths": 87}, "r²SCAN": {"forms": 10, "paths": 4, "further_tops_looked_at": 2}}, "forms": [{"form": "A", "Cl": {"height_A": 0.76, "neighbours_A": {"Ru": [2.26, 2.34, 2.36], "O": [2.51]}, "next_atom_beyond_those_A": 2.8, "Voronoi_volume_A3": 15.9, "from_the_nearest_Ru_site_A": 2.1, "Bader_charge_e": -0.37}, "host_atoms_well_off_their_sites": 6, "over_the_lowest_form_eV": {"r²SCAN": 0.0}}, {"form": "B", "Cl": {"height_A": 0.64, "neighbours_A": {"Ru": [2.24, 2.31, 2.34], "O": [2.49]}, "next_atom_beyond_those_A": 2.76, "Voronoi_volume_A3": 14.1, "from_the_nearest_Ru_site_A": 1.95, "Bader_charge_e": -0.37}, "host_atoms_well_off_their_sites": 1, "over_the_lowest_form_eV": {"r²SCAN": 0.64}}, {"form": "C", "Cl": {"height_A": 1.23, "neighbours_A": {"O": [1.88, 1.92]}, "next_atom_beyond_those_A": 2.49, "Voronoi_volume_A3": 14.5, "from_the_nearest_Ru_site_A": 2.31, "Bader_charge_e": 0.22}, "host_atoms_well_off_their_sites": 1, "over_the_lowest_form_eV": {"r²SCAN": 2.11}}], "lowest_form_over_the_lowest_state_of_Cl_here_eV": {"PBEsol": 0.0}, "main_hops": [{"hop": 1, "between_forms": ["one that isn't listed", "C"], "atoms_that_move_A": [["Cl", 2.52], ["O", 0.86], ["O", 0.84]], "Cl_at_the_top": {"height_A": 1.23, "neighbours_A": {"O": [1.88, 1.92]}, "next_atom_beyond_those_A": 2.49, "Voronoi_volume_A3": 14.5, "Bader_charge_e": 0.22}, "top": "Its higher end, as no barrier was found between the two.", "top_over_the_lowest_form_eV": {"r²SCAN": 2.11}}, {"hop": 2, "between_forms": ["B", "C"], "atoms_that_move_A": [["Cl", 2.99], ["O", 0.84]], "Cl_at_the_top": {"height_A": 1.23, "neighbours_A": {"O": [1.88, 1.92]}, "next_atom_beyond_those_A": 2.49, "Voronoi_volume_A3": 14.5, "Bader_charge_e": 0.22}, "top": "Its higher end, as no barrier was found between the two.", "top_over_its_two_ends_eV": {"r²SCAN": [1.47, 0.0]}, "top_over_the_lowest_form_eV": {"r²SCAN": 2.11}}], "lowest_route_along_[2-1-10]": {"highest_hop": 2, "migration_barrier_eV": {"r²SCAN": 2.11, "PBEsol": 1.93, "RPBE": 1.89}}, "lowest_route_along_[01-10]": {"highest_hop": 2, "migration_barrier_eV": {"r²SCAN": 2.11, "PBEsol": 1.93, "RPBE": 1.89}}}], "result": {"in the perfect crystal": {"carried_in_r²SCAN_by": "Cl as an interstitial, or on a site beside an interstitial Ru atom", "activation_energy_eV": {"r²SCAN": 4.01, "PBEsol": 4.07, "RPBE": 3.82}}, "along [2-1-10]": {"carried_in_r²SCAN_by": "Cl as an interstitial, or on a site beside an interstitial Ru atom", "activation_energy_eV": {"r²SCAN": 2.22, "PBEsol": 1.93, "RPBE": 2.26}}, "along [01-10]": {"carried_in_r²SCAN_by": "Cl as an interstitial, or on a site beside an interstitial Ru atom", "activation_energy_eV": {"r²SCAN": 2.22, "PBEsol": 1.93, "RPBE": 2.26}}, "segregation_energy_eV_negative_if_bound": {"r²SCAN": -4.02, "PBEsol": -3.79, "RPBE": -3.77}, "easiest_top_over_the_lowest_state_in_the_perfect_crystal_eV": {"r²SCAN": -1.8, "PBEsol": -1.86, "RPBE": -1.52}, "easiest_direction_less_the_perfect_crystal_eV": {"r²SCAN": -1.79, "PBEsol": -2.14, "RPBE": -1.56}, "agreement": "The methods agree on the sign. In r²SCAN, PBEsol and RPBE the activation energy is lower along the interface. They span 0.58 eV, or 27% of the largest.", "with_the_segregation_energy_counted": {"about": "That difference plus the segregation energy is the change in the activation energy of the flux of Cl, while it's dilute and in equilibrium with the perfect crystal. A strongly bound one soon fills its sites, and then gains less.", "easiest_direction_less_the_perfect_crystal_eV": {"r²SCAN": -5.81, "PBEsol": -5.94, "RPBE": -5.34}, "agreement": "The methods agree on the sign. In r²SCAN, PBEsol and RPBE that flux has a lower activation energy along the interface. They span 0.60 eV, or 10% of the largest."}, "log10_rates": {"about": "The common logarithm of (kT/h) exp(−E/kT), per second, with that activation energy as E. The prefactor is assumed, and entropies and correlation are left out, so it may be off by a few powers of ten.", "at_100_C": {"easiest direction": {"r²SCAN": -17.1, "PBEsol": -13.2, "RPBE": -17.6, "spread": 4.4}, "perfect crystal": {"r²SCAN": -41.3, "PBEsol": -42.1, "RPBE": -38.7, "spread": 3.4}}, "at_400_C": {"easiest direction": {"r²SCAN": -3.5, "PBEsol": -1.3, "RPBE": -3.8, "spread": 2.5}, "perfect crystal": {"r²SCAN": -16.9, "PBEsol": -17.3, "RPBE": -15.5, "spread": 1.8}}}}, "structures": {"of": "Cl as an interstitial, or on a site beside an interstitial Ru atom, at the interface, relaxed in r²SCAN", "cell_A": [[9.4652, 2.342, 0.0], [-6.7608, 7.0261, 0.0], [0.3336, -0.0335, 25.4261]], "interface_at_z_A": 12.71, "symbols": "Si Si Si Si O O O O O O O O Ru Ru Ru Ru Ru Ru Ru Ru Ru Ru Ru Ru Ru O O O O O O O O Si Si Si Si O O O O O O O O Si Si Si Si O O O O O O O O Si Si Si Si O O O O O O O O Si Si Si Si O O O O O O O O Ru Ru Ru Ru Ru Ru Ru Ru Ru Ru Ru Ru Ru Ru Ru Ru Ru Ru Ru Ru Ru Ru Ru Ru Ru Ru Ru Ru Ru Ru Ru Ru Ru Ru Ru Ru Ru Ru Ru Ru Ru Ru Ru Ru Ru Ru Ru Ru Ru Ru Ru Ru Ru Ru Ru Ru Ru Ru Ru Ru Ru Ru Ru Ru Ru Ru Ru Ru Ru Ru Ru Ru Ru Ru Ru Ru Ru Ru Cl", "lowest_form_A": [[6.59, 3.06, 21.91], [3.56, 6.03, 21.89], [2.09, 1.33, 21.9], [-1.09, 5.08, 21.99], [6.25, 1.89, 23.03], [3.45, 4.64, 22.68], [-4.71, 7.05, 22.89], [-0.81, 3.86, 23.06], [-1.66, 6.23, 23.01], [1.81, 2.61, 22.83], [3.22, 7.2, 22.99], [6.55, 4.45, 22.73], [-5.98, 7.07, 24.67], [-0.62, 2.4, 24.72], [-1.95, 4.68, 24.68], [-3.4, 7.06, 24.59], [2.08, 2.41, 24.73], [0.69, 4.68, 24.7], [-0.6, 7.06, 24.65], [4.86, 2.37, 24.68], [3.46, 4.68, 24.66], [2.1, 7.04, 24.68], [7.45, 2.32, 24.74], [6.18, 4.69, 24.66], [4.69, 7.06, 24.67], [-2.3, 7.11, 13.72], [1.58, 4.62, 13.59], [8.86, 2.23, 13.5], [-3.04, 3.8, 13.57], [0.49, 6.98, 13.65], [3.2, 2.32, 13.69], [-5.01, 5.43, 13.87], [-0.9, 2.46, 13.78], [0.91, 5.71, 14.61], [4.01, 1.32, 14.71], [-4.01, 4.48, 14.71], [-0.63, 1.11, 14.6], [5.22, 2.08, 15.5], [2.01, 6.26, 15.65], [0.74, 1.38, 15.38], [-2.98, 5.14, 15.77], [-0.34, 5.05, 15.4], [3.15, 0.82, 15.95], [4.59, 5.73, 15.57], [7.73, 2.96, 15.64], [6.47, 2.42, 16.45], [3.26, 5.7, 16.5], [1.7, 0.99, 16.58], [-1.55, 4.83, 16.46], [0.06, 8.06, 17.19], [2.94, 4.18, 16.94], [-5.48, 6.59, 17.17], [-1.57, 3.32, 17.05], [-1.36, 5.86, 17.68], [1.63, 2.1, 17.75], [3.41, 6.56, 17.86], [6.21, 3.6, 17.53], [-0.73, 7.2, 18.31], [2.29, 3.48, 18.25], [-5.65, 5.66, 18.46], [-2.26, 2.37, 18.18], [4.85, 1.04, 18.96], [1.21, 4.44, 18.98], [2.67, 8.65, 19.39], [6.26, 5.56, 19.15], [0.38, 6.88, 19.42], [3.43, 3.21, 19.34], [-4.26, 5.59, 19.3], [-1.07, 1.67, 19.04], [1.18, 5.65, 20.06], [4.36, 2.12, 20.05], [-3.5, 4.44, 20.14], [-0.38, 0.68, 20.11], [5.59, 2.95, 20.67], [2.64, 6.07, 20.56], [0.98, 1.3, 20.71], [-2.09, 4.94, 20.75], [0.39, 5.3, 21.42], [3.56, 1.35, 21.21], [5.05, 6.35, 21.38], [8.08, 2.76, 21.35], [8.52, 3.19, 1.3], [-2.32, 3.19, 1.3], [-3.66, 5.55, 1.26], [1.76, 0.85, 1.29], [0.4, 3.19, 1.32], [-0.96, 5.56, 1.28], [-2.3, 7.87, 1.27], [3.12, 3.19, 1.3], [1.75, 5.53, 1.28], [0.4, 7.88, 1.32], [5.81, 3.22, 1.31], [4.46, 5.54, 1.28], [3.09, 7.89, 1.31], [-6.36, 7.13, 3.43], [-0.95, 2.44, 3.44], [-2.31, 4.78, 3.41], [-3.64, 7.12, 3.42], [1.77, 2.44, 3.42], [0.41, 4.78, 3.42], [-0.95, 7.12, 3.43], [4.46, 2.44, 3.43], [3.11, 4.78, 3.43], [1.76, 7.11, 3.43], [7.17, 2.44, 3.44], [5.8, 4.79, 3.44], [4.46, 7.12, 3.42], [8.52, 3.24, 5.56], [-2.3, 3.24, 5.56], [-3.65, 5.58, 5.56], [1.77, 0.9, 5.56], [0.41, 3.24, 5.56], [-0.95, 5.58, 5.56], [-2.3, 7.92, 5.56], [3.12, 3.24, 5.56], [1.76, 5.58, 5.56], [0.41, 7.92, 5.56], [5.82, 3.24, 5.58], [4.47, 5.59, 5.56], [3.11, 7.92, 5.57], [0.42, 0.14, 7.7], [-0.94, 2.48, 7.68], [-2.29, 4.82, 7.7], [-3.63, 7.16, 7.7], [1.77, 2.48, 7.69], [0.4, 4.82, 7.69], [-0.94, 7.16, 7.7], [4.48, 2.48, 7.7], [3.12, 4.82, 7.69], [1.76, 7.17, 7.69], [7.17, 2.48, 7.69], [5.81, 4.82, 7.71], [4.47, 7.16, 7.7], [8.53, 3.28, 9.8], [-2.29, 3.27, 9.81], [-3.65, 5.62, 9.83], [1.8, 0.92, 9.82], [0.42, 3.25, 9.8], [-0.94, 5.64, 9.86], [-2.27, 7.96, 9.86], [3.13, 3.28, 9.83], [1.76, 5.61, 9.8], [0.4, 7.95, 9.83], [5.82, 3.26, 9.87], [4.46, 5.62, 9.85], [3.12, 7.94, 9.8], [-6.36, 7.16, 11.79], [-0.91, 2.5, 11.84], [-2.33, 4.8, 11.85], [-3.57, 7.15, 11.87], [1.8, 2.48, 11.86], [0.46, 4.78, 11.8], [-0.93, 7.1, 12.12], [4.35, 2.49, 11.92], [3.01, 4.86, 11.89], [1.71, 7.17, 11.84], [7.33, 2.47, 11.89], [5.82, 5.03, 11.91], [4.43, 7.25, 11.89], [5.88, 3.4, 13.47]], "top_of_the_easiest_route_A": [[6.59, 3.06, 21.91], [3.56, 6.03, 21.89], [2.09, 1.33, 21.9], [-1.09, 5.08, 21.99], [6.25, 1.89, 23.03], [3.45, 4.64, 22.68], [-4.71, 7.05, 22.89], [-0.81, 3.86, 23.06], [-1.66, 6.23, 23.01], [1.81, 2.61, 22.83], [3.22, 7.2, 22.99], [6.55, 4.45, 22.73], [-5.98, 7.07, 24.67], [-0.62, 2.4, 24.72], [-1.95, 4.68, 24.68], [-3.4, 7.06, 24.59], [2.08, 2.41, 24.73], [0.69, 4.68, 24.7], [-0.6, 7.06, 24.65], [4.86, 2.37, 24.68], [3.46, 4.68, 24.66], [2.1, 7.04, 24.68], [7.45, 2.32, 24.74], [6.18, 4.69, 24.66], [4.69, 7.06, 24.67], [-2.26, 7.31, 13.74], [0.79, 4.54, 13.89], [8.9, 2.15, 13.54], [-3.0, 3.68, 13.6], [0.51, 7.09, 13.61], [4.2, 2.88, 13.82], [-4.92, 5.42, 13.81], [-0.84, 2.33, 13.86], [0.73, 5.96, 14.74], [4.57, 1.57, 14.74], [-3.94, 4.48, 14.67], [-0.34, 1.0, 14.63], [6.01, 2.06, 15.25], [2.08, 6.28, 15.54], [1.19, 1.25, 15.12], [-3.02, 5.28, 15.75], [-0.47, 5.67, 15.73], [3.59, 1.43, 16.01], [4.66, 5.77, 15.56], [8.38, 2.86, 15.98], [6.93, 2.43, 16.52], [3.34, 5.89, 16.47], [2.04, 1.25, 16.48], [-1.68, 5.11, 16.62], [0.16, 8.09, 17.37], [3.12, 4.43, 17.11], [-4.9, 6.9, 17.26], [-1.53, 3.57, 17.09], [-1.62, 6.07, 17.92], [1.61, 2.43, 17.51], [3.47, 6.94, 17.68], [6.45, 3.68, 17.43], [-0.81, 7.38, 18.44], [2.26, 3.71, 18.26], [-5.52, 5.96, 18.4], [-2.21, 2.55, 18.17], [4.8, 1.36, 18.9], [1.15, 4.72, 18.88], [2.66, 8.95, 19.11], [6.14, 5.7, 19.02], [0.19, 7.03, 19.65], [3.2, 3.32, 19.5], [-4.34, 5.71, 19.47], [-1.07, 1.99, 19.16], [1.12, 5.8, 20.1], [4.27, 2.28, 20.1], [-3.54, 4.49, 20.15], [-0.41, 0.83, 20.07], [5.5, 3.08, 20.73], [2.61, 6.19, 20.57], [0.97, 1.33, 20.72], [-2.1, 4.9, 20.76], [0.4, 5.26, 21.43], [3.56, 1.36, 21.22], [5.06, 6.28, 21.38], [8.04, 2.74, 21.24], [8.53, 3.18, 1.29], [-2.31, 3.19, 1.3], [-3.66, 5.55, 1.26], [1.77, 0.84, 1.29], [0.41, 3.19, 1.32], [-0.95, 5.55, 1.28], [-2.29, 7.87, 1.27], [3.12, 3.19, 1.3], [1.76, 5.53, 1.27], [0.41, 7.87, 1.32], [5.82, 3.21, 1.31], [4.47, 5.53, 1.28], [3.1, 7.88, 1.31], [-6.34, 7.12, 3.43], [-0.94, 2.42, 3.44], [-2.3, 4.77, 3.41], [-3.63, 7.11, 3.42], [1.78, 2.42, 3.42], [0.42, 4.77, 3.42], [-0.94, 7.11, 3.43], [4.47, 2.42, 3.42], [3.12, 4.77, 3.43], [1.77, 7.1, 3.42], [7.18, 2.43, 3.44], [5.82, 4.78, 3.43], [4.48, 7.11, 3.42], [8.55, 3.22, 5.56], [-2.28, 3.22, 5.56], [-3.62, 5.56, 5.56], [1.79, 0.88, 5.56], [0.43, 3.22, 5.56], [-0.93, 5.56, 5.56], [-2.27, 7.9, 5.56], [3.14, 3.22, 5.56], [1.78, 5.56, 5.57], [0.43, 7.9, 5.56], [5.84, 3.22, 5.57], [4.49, 5.57, 5.56], [3.14, 7.9, 5.57], [0.45, 0.12, 7.69], [-0.91, 2.46, 7.69], [-2.26, 4.8, 7.7], [-3.61, 7.14, 7.69], [1.79, 2.45, 7.68], [0.43, 4.8, 7.69], [-0.92, 7.14, 7.71], [4.51, 2.45, 7.69], [3.15, 4.81, 7.69], [1.78, 7.14, 7.69], [7.2, 2.46, 7.69], [5.85, 4.79, 7.69], [4.5, 7.14, 7.7], [8.56, 3.25, 9.81], [-2.25, 3.24, 9.83], [-3.61, 5.59, 9.84], [1.83, 0.89, 9.82], [0.44, 3.23, 9.81], [-0.91, 5.61, 9.87], [-2.25, 7.92, 9.84], [3.15, 3.25, 9.78], [1.8, 5.59, 9.8], [0.43, 7.92, 9.83], [5.88, 3.24, 9.84], [4.51, 5.59, 9.82], [3.15, 7.91, 9.8], [-6.35, 7.12, 11.8], [-0.87, 2.44, 11.89], [-2.3, 4.74, 11.88], [-3.53, 7.15, 11.9], [1.84, 2.47, 11.81], [0.48, 4.77, 11.82], [-0.92, 7.14, 12.08], [4.5, 2.53, 11.81], [3.16, 4.79, 11.81], [1.75, 7.14, 11.84], [7.29, 2.48, 11.88], [5.89, 4.87, 11.89], [4.47, 7.21, 11.87], [2.47, 3.7, 13.94]]}, "notes_on_the_results": {"doubts": ["For Cl in place of Ru, with one Ru vacancy, at the interface: in this narrow cell it can travel through its periodic image, by a closed row of displaced atoms or by leaving a part of itself behind, which is no lone defect's route. Such forms, and the hops whose proposed paths do so, were set aside. ", "For Cl as an interstitial, or on a site beside an interstitial Ru atom, at the interface: in its lowest form the two sides have sheared by 0.4 Å, which one defect couldn't do to a wide interface, so its energy depends on the cell's coverage.", "For Cl as an interstitial, or on a site beside an interstitial Ru atom, at the interface: the host can rebuild around it into a structure that is 1.15 eV lower in r²SCAN, at the relaxations' settings. That was set aside, so its forms here are only metastable, and a route through rebuilt ones might have a lower top."]}, "run_times": ["search for forms and paths on the learned potential PET-MAD, 38 runs (95 to 160 atoms): 2 to 2,325 s each on 8 vCPUs (AMD EPYC, AMD EPYC 9755, Intel Xeon).", "search for forms and paths on the learned potential PET-MAD, 4 runs (158 to 160 atoms): 80 to 7,221 s each on 16 vCPUs (AMD EPYC, AMD EPYC 9755, Intel Xeon).", "force constants on the learned potential PET-MAD, from which DFT's optimiser starts, 38 runs (158 to 160 atoms): 48 to 437 s each on 8 vCPUs (AMD EPYC, AMD EPYC 9755, Intel Xeon).", "r²SCAN relaxations of forms, paths and saddles in the DFT code, 52 runs (158 to 160 atoms): 13 to 547 s each on one H100.", "r²SCAN single point, with a search for lower electronic states, in the DFT code, 17 runs (96 to 160 atoms): 34 to 80 s each on one H100.", "PBEsol stresses of the perfect crystal, for its lattice, in the DFT code (2 atoms): 13 s on 16 vCPUs (AMD EPYC).", "PBEsol single point, with a search for lower electronic states, in the DFT code, 6 runs (158 to 160 atoms): 25 to 48 s each on one H100.", "RPBE stresses of the perfect crystal, for its lattice, in the DFT code (2 atoms): 13 s on 16 vCPUs (AMD EPYC).", "RPBE single point, with a search for lower electronic states, in the DFT code, 6 runs (158 to 160 atoms): 27 to 48 s each on one H100.", "r²SCAN relaxations of forms, paths and saddles in the DFT code (158 atoms): 7,346 s on 16 vCPUs (Intel Xeon 6975P-C).", "PBEsol single point, with a search for lower electronic states, in the DFT code (159 atoms): 32 s on one H200.", "RPBE single point, with a search for lower electronic states, in the DFT code (159 atoms): 28 s on one H200.", "r²SCAN relaxations of forms, paths and saddles in the DFT code, 9 runs (95 to 97 atoms): 206 to 1,895 s each on 8 vCPUs (AMD EPYC 9755).", "PBEsol single point, with a search for lower electronic states, in the DFT code, 7 runs (95 to 97 atoms): 311 to 891 s each on 8 vCPUs (AMD EPYC, AMD EPYC 9755).", "RPBE single point, with a search for lower electronic states, in the DFT code, 7 runs (95 to 97 atoms): 413 to 938 s each on 8 vCPUs (AMD EPYC, AMD EPYC 9755).", "r²SCAN single point, with a search for lower electronic states, in the DFT code, 4 runs (95 atoms): 1,173 to 1,718 s each on 8 vCPUs (AMD EPYC 9755).", "r²SCAN single point, with a search for lower electronic states, in the DFT code (96 atoms): 357 s on 16 vCPUs (AMD EPYC)."]}